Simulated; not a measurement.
{"formula": "Sr2Pd4Sn3Bi", "space_group": "P-4m2", "property": "Bader charges", "method": {"name": "r²SCAN, with Bader's analysis of the density", "program": "our DFT code", "known_error": "In our tests on over 100 crystals, our DFT code's and VASP's mean charges of an element differed by 0.01 e in the median, and by about 0.3 e at most, in perchlorates, where our DFT code's match a calculation with all the electrons."}, "notes": ["Sites are numbered by element in the order of the structure's list, and are given only where an element's atoms differ by 0.05 e or more.", "A Bader charge is not an oxidation state: in a salt it's usually smaller, and in an alloy it also counts how the atoms share the space.", "Our own script averages the atoms' charges, and gives any maximum of the density on a bond between two like atoms of a non-metal or metalloid to those atoms.", "Electrons between the atoms, as in an electride, count as an atom's unless the density has a maximum there.", "The values leave out spin–orbit coupling."], "values": {"mean_charges_e": {"Sr": 1.44, "Pd": -0.83, "Sn": 0.16, "Bi": -0.03}, "charges_of_unlike_sites_e": {"Pd1": -0.8, "Pd2": -0.79, "Pd3": -0.87, "Sn1": 0.1, "Sn2": 0.19}, "mean_basin_volumes_Å3": {"Sr": 20.0, "Pd": 24.3, "Sn": 24.7, "Bi": 28.0}}, "structure": {"cell": {"a": 4.738, "c": 10.67}, "sites": [["Sr", "2g", 0, 0.5, 0.2417], ["Pd", "1a", 0, 0, 0], ["Pd", "1b", 0.5, 0.5, 0], ["Pd", "2g", 0, 0.5, 0.6367], ["Sn", "1c", 0.5, 0.5, 0.5], ["Sn", "2g", 0, 0.5, 0.8848], ["Bi", "1d", 0, 0, 0.5]], "relaxed_in": "r²SCAN", "starting_structure": "a calculated one from the Alexandria database"}, "ground_state": {"method": "r²SCAN", "program": "our DFT code", "energy_above_hull_meV_per_atom": 26, "magnetic_order": "none"}, "run_times": {"this_property": ["Our DFT code, r²SCAN single point with Bader charges (10 atoms, 384 k-points): 47 s on 4 vCPUs (AMD EPYC)."]}}